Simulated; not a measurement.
{"formula": "BaSrOTe", "space_group": "P4/nmm", "property": "relaxed structure and formation energy", "method": {"name": "r²SCAN+rVV10", "program": "dft", "known_error": "On compounds with a large volume per atom in our tests, it missed measured formation enthalpies by 0.06 eV per atom and volumes by 1.7% on average. Its competing phases and elements may have used any of our builds. Put on one zero, their energies agreed within 0.13 meV per atom in nine of ten, but about one magnetic run in fifty ended in another state."}, "notes": ["A learned potential took the relaxation's first steps, and DFT finished it. No distortion of lower symmetry was looked for, except any that an order of spins or orbitals brings, so the crystal may be unstable against one.", "The values with spin–orbit coupling rest on a further run, with no atom moved. All the others leave it out.", "The hull is built from a list of measured and predicted phases of these elements, in the same method. Most of those were relaxed by a learned potential and then loosely by DFT, which in a few left the potential's cell as it was.", "Our list of phases has no other structure of this formula, so none was compared.", "The gap in r²SCAN+rVV10 is typically 20 to 30% too narrow, by our tests.", "With spin–orbit coupling a gap in r²SCAN+rVV10 is usually too narrow, so it needn't be nearer the real one than the gap without."], "structure": {"origin_choice": 2, "cell": {"a": 4.876, "c": 9.832}, "sites": [["Ba", "2c", 0.25, 0.25, 0.3284], ["Sr", "2a", 0.75, 0.25, 0], ["O", "2c", 0.25, 0.25, 0.0764], ["Te", "2c", 0.25, 0.25, 0.706]], "relaxed_in": "r²SCAN+rVV10", "before_relaxation": {"source": "a calculated one from the Open Quantum Materials Database", "space_group": "P4/nmm", "origin_choice": 2, "cell": {"a": 4.896, "c": 9.913}, "sites": [["Ba", "2c", 0.25, 0.25, 0.3299], ["Sr", "2a", 0.75, 0.25, 0], ["O", "2c", 0.25, 0.25, 0.0746], ["Te", "2c", 0.25, 0.25, 0.7025]]}}, "values": {"formation_energy_eV_per_atom": -2.532, "energy_above_hull_meV_per_atom": 46, "cohesive_energy_eV_per_atom": 4.91, "band_gap_eV": 1.92, "gap_is_direct": true, "least_direct_gap_eV": 1.92, "density_g_per_cm3": 5.24, "volume_Å3_per_atom": 29.22, "magnetic_order": "none", "formation_energy_with_spin_orbit_eV_per_atom": -2.529, "band_gap_with_spin_orbit_eV": 1.78, "least_direct_gap_with_spin_orbit_eV": 1.78, "dimensions_of_bonding": 3, "is_polar": false, "nearest_neighbours_Å": {"Ba–O": 2.48, "Sr–O": 2.55, "Ba–Te": 3.46}, "neighbours": {"Ba": "1 O at 2.48 Å and 5 Te (4 at 3.46 and 1 at 3.71 Å) [BaOTe₅ octahedron, uneven bonds, angles 84 to 96°]", "Sr": "4 O at 2.55 Å, 4 Sr at 3.45 Å and 4 Te at 3.78 Å [SrO₄Te₄ triangular dodecahedron]", "O": "1 Ba at 2.48 Å and 4 Sr at 2.55 Å", "Te": "5 Ba (4 at 3.46 and 1 at 3.71 Å) and 4 Sr at 3.78 Å"}, "lowest_mixture_of_other_formulas": [{"formula": "BaTe", "space_group": "Fm-3m", "share_of_atoms": 0.5, "formation_energy_eV_per_atom": -2.114, "structure_is_from": "the Materials Project"}, {"formula": "SrO", "space_group": "Fm-3m", "share_of_atoms": 0.5, "formation_energy_eV_per_atom": -3.043, "structure_is_from": "the Materials Project"}], "energy_above_that_mixture_meV_per_atom": 46}, "notes_on_the_results": {"notes": ["Through its 1 O and 5 Te, Ba shares faces with 4 Sr, edges with 8 Ba, and corners with 4 Ba (Ba–Te–Ba 169°) and 12 Sr. Through its 4 O and 4 Te, Sr shares faces with 4 Ba and 4 Sr, edges with 4 Sr, and corners with 12 Ba.", "The formation energy is relative to bcc Ba, fcc Sr (ferromagnetic in r²SCAN+rVV10, unlike the real metal; the moments lower that metal by about 8 meV per Sr atom), O₂ molecules and trigonal Te.", "No moments survive from a start with parallel spins.", "The band gap is direct, at Γ. The valence bands are as high at a point near k = (0.12, 0.12, 0), to within 0.01 eV. Here k is in the reciprocal axes of the conventional cell."]}, "run_times": {"relaxation_and_ground_state": ["The learned potential PET-MAD, first guess at the structure, which DFT may not use (8 atoms): 11 s on 4 vCPUs (AMD EPYC).", "r²SCAN+rVV10 single point, 3 runs (8 atoms): from 8 s (32 k-points) to 11 s (75 k-points, spin-polarised) on 4 vCPUs (AMD EPYC), summing to 28 s.", "r²SCAN+rVV10 relaxation (8 atoms, 75 k-points, 5 steps): 10 s on 4 vCPUs (AMD EPYC).", "r²SCAN+rVV10 single point with band energies, 2 runs (8 atoms, 75 k-points): 9 s (bands at 10 k-points) and 15 s (bands at 46 k-points) on 4 vCPUs (AMD EPYC).", "r²SCAN+rVV10+SOC single point with band energies, 2 runs (8 atoms, 32 k-points): 9 s (with a search for the band edges over many further k-points) and 12 s (bands at 12 k-points) on 16 vCPUs (AMD EPYC).", "Together these used 10 vCPU-minutes."]}}